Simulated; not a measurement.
{"pair": "Ti–W", "atomic_numbers": [22, 74], "series": ["Short-range repulsion between Ti and another atom", "Short-range repulsion between W and another atom"], "about": "The energy of two neutral atoms as they're pushed together, over that of the separate atoms in the same method. It sets how an ion scatters and slows in plasma etching, sputtering and implantation. Each value is that of the lowest electronic state found with the nuclei at rest. A real collision can be too fast to stay in that state, and can eject electrons, and in a solid the neighbours change the last few eV.", "method": "All-electron calculations in PySCF, spin-unrestricted, with scalar relativity (spin-free X2C), Gaussian nuclei, density fitting and no spin–orbit coupling. The basis is Dyall's uncontracted all-electron triple-zeta one, to which we added even-tempered diffuse functions, and d and f functions in its gaps. It has no counterpoise correction. Of the functionals, r²SCAN is the main one, and only ωB97M-V has a term for dispersion.", "search": "At each distance r²SCAN searched the spins and the numbers of filled σ, π, δ and φ orbitals, in the like double-zeta basis, with real orbitals and the symmetry C2v. It moved one electron at a time, tried the neighbouring distances' configurations and orbitals, and tried opposite spins on the two atoms. The other methods ranked up to twelve of its configurations within 2 eV of its lowest, in that basis. Its own lowest few and each of theirs were then run in the triple-zeta basis, where each method gives its lowest. They all start from r²SCAN's orbitals, so they can miss a state that it puts higher or lacks, as where Hartree–Fock would part the two spins further, or slide into another of the same symmetry. No solution's stability was tested, so one may be a saddle point, and too high. For each free atom, up to eight within 2 eV were run in every method. A d-block atom was also run from every high-spin filling of its s and d orbitals, and of their hybrids. Under about 100 eV, Hartree–Fock then made a like search of its own for the pair, and gives the lower of its two results. MP2 and CCSD(T) weren't run on that search's states.", "correlated_methods": "CCSD(T) is unrestricted MP2 in the triple-zeta basis, plus the difference between CCSD(T) and MP2 in the double-zeta one, without its highest empty orbitals. For the pair it's the lowest over the configurations that are lowest in r²SCAN, ωB97M-V or MP2. A run with an amplitude over 0.6 has broken down, and isn't counted, for the pair or for an atom. CCSD(T) also needs the same Hartree–Fock determinant in both bases. So under 100 eV it isn't given where a jump in the difference between their MP2 correlation energies suggests otherwise, as at about 0.2% of points. MP2 and CCSD(T) correlate the outer 40 of the 96 electrons, and are given only at distances where a gap still lies between those and the rest. In MP2 tests of four heavy pairs that freeze shallow shells, that raised the repulsion by up to 4% at 20 to 110 eV, and by up to 16% at a few eV.", "formulas": "ZBL, Kr–C and Molière aren't calculations of this pair. They're the general screened Coulomb formulas that simulators of sputtering and implantation use, with the last two on Firsov's screening length, as in SDTrimSP's manual (Mutzke et al., report IPP 2019-02).", "numerical_checks": "A sample of 89 pairs was searched again, about twice as widely. Atoms with open d shells are the hardest to search, and there is one such atom in 39 of those pairs, and two in 14. Of the sample's 1845 distances, the second search was over 0.05 eV lower at 5 (at worst by 0.08 eV, for Mg–La at 2.2 Å, or 4% of its energy of 2.11 eV), and the first at 4 (at worst by 0.12 eV, for Br–Zr at 2 Å, or 7.1% of its energy of -1.67 eV). At 24 test geometries of 12 pairs, a much finer grid, exact integrals on the same density, and dropping fewer nearly dependent functions each moved r²SCAN's repulsion by at most 0.004 eV, and at most 0.7%.", "lab_check": "This sort of pair hasn't been checked against measurements, which we have only for pairs of noble gases. Pairs of noble gases missed our check against 26 curves of 14 pairs, which were fitted to the scattering of fast beams between 1954 and 1974, and mostly come from one review (Leonas, Sov. Phys. Usp. 15, 266 (1973)). At the middles of those curves, from 0.4 to 78 eV, r²SCAN's closest approach is off by a mean 5.4% (the mark was 5%, the signed mean is +3.7% and the worst 13%), CCSD(T)'s by 5.4% and the ZBL formula's by 9.7%. In its changes between pairs, of a mean 0.61 Å, r²SCAN is off by 21% (the mark was a third), with the right sign in 219 of the 222 over 0.1 Å.", "doubts": ["CCSD(T) puts the free Ti atom's configuration that is lowest in r²SCAN 0.9 eV over another. So the two methods' curves end in unlike atoms, and r²SCAN's last few eV are less sure, as are the formulas' errors against them.", "All the methods lack spin–orbit coupling, which is strong in W. In rough tests of six pairs with W, Pt, Pb or Bi (smeared r²SCAN without spin, in the double-zeta basis), it raised the repulsion by 8 to 48% at 2 to 5 eV, and moved it by up to 5% near 35 eV, and by at most 0.6% over 200 eV. So the last few eV are probably too low, and the free atom's spin needn't be the real one's.", "Some of these results are doubtful; see the notes after them."], "free_atoms_in_r²SCAN": {"Ti": {"spin": 4, "highest_filled_level_eV": -2.77, "spin_in_other_methods": {"PBE0": 2, "ωB97M-V": 2, "Hartree–Fock": 2, "MP2": 2, "CCSD(T)": 2}}, "W": {"spin": 6, "highest_filled_level_eV": -4.3}}, "energies_eV": [{"distance_Å": 0.3, "r²SCAN": 9128.8, "LDA": 9109.8, "PBE0": 9124.0, "ωB97M-V": 9128.1, "Hartree–Fock": 9131.7, "ZBL": 9964.0, "Kr–C": 9278.1, "Molière": 9883.0}, {"distance_Å": 0.35, "r²SCAN": 6088.3, "LDA": 6071.6, "PBE0": 6084.3, "ωB97M-V": 6087.5, "Hartree–Fock": 6092.0, "ZBL": 6675.4, "Kr–C": 6193.8, "Molière": 6906.1}, {"distance_Å": 0.4, "r²SCAN": 4156.1, "LDA": 4142.0, "PBE0": 4153.1, "ωB97M-V": 4155.5, "Hartree–Fock": 4160.0, "MP2": 4152.0, "CCSD(T)": 4154.2, "ZBL": 4628.8, "Kr–C": 4270.1, "Molière": 4975.8}, {"distance_Å": 0.45, "r²SCAN": 2897.4, "LDA": 2885.7, "PBE0": 2895.5, "ωB97M-V": 2897.2, "Hartree–Fock": 2902.3, "MP2": 2891.7, "CCSD(T)": 2894.8, "ZBL": 3299.2, "Kr–C": 3021.4, "Molière": 3663.8}, {"distance_Å": 0.5, "r²SCAN": 2071.9, "LDA": 2061.7, "PBE0": 2070.7, "ωB97M-V": 2072.0, "Hartree–Fock": 2077.9, "MP2": 2066.0, "CCSD(T)": 2069.7, "ZBL": 2404.8, "Kr–C": 2184.5, "Molière": 2741.2}, {"distance_Å": 0.6, "r²SCAN": 1129.2, "LDA": 1120.8, "PBE0": 1128.6, "ωB97M-V": 1129.7, "Hartree–Fock": 1136.9, "MP2": 1123.9, "CCSD(T)": 1128.0, "ZBL": 1346.3, "Kr–C": 1202.5, "Molière": 1587.3}, {"distance_Å": 0.7, "r²SCAN": 639.9, "LDA": 632.8, "PBE0": 639.9, "ωB97M-V": 640.9, "Hartree–Fock": 649.8, "MP2": 634.5, "CCSD(T)": 639.4, "ZBL": 794.4, "Kr–C": 697.9, "Molière": 948.4}, {"distance_Å": 0.8, "r²SCAN": 365.5, "LDA": 359.5, "PBE0": 365.8, "ωB97M-V": 366.6, "Hartree–Fock": 376.0, "MP2": 359.8, "CCSD(T)": 365.2, "ZBL": 487.3, "Kr–C": 421.1, "Molière": 579.0}, {"distance_Å": 0.9, "r²SCAN": 212.0, "LDA": 206.9, "PBE0": 212.4, "ωB97M-V": 213.0, "Hartree–Fock": 222.0, "MP2": 207.0, "CCSD(T)": 211.9, "ZBL": 308.3, "Kr–C": 261.4, "Molière": 359.3}, {"distance_Å": 1.0, "r²SCAN": 125.1, "LDA": 120.4, "PBE0": 125.4, "ωB97M-V": 125.9, "Hartree–Fock": 134.8, "MP2": 120.4, "CCSD(T)": 125.1, "ZBL": 200.0, "Kr–C": 165.7, "Molière": 225.7}, {"distance_Å": 1.1, "r²SCAN": 74.14, "LDA": 69.76, "PBE0": 74.36, "ωB97M-V": 74.86, "Hartree–Fock": 83.71, "MP2": 69.64, "CCSD(T)": 74.2, "ZBL": 132.6, "Kr–C": 106.7, "Molière": 143.3}, {"distance_Å": 1.2, "r²SCAN": 43.2, "LDA": 39.0, "PBE0": 43.39, "ωB97M-V": 43.87, "Hartree–Fock": 52.71, "MP2": 38.7, "CCSD(T)": 43.21, "ZBL": 89.69, "Kr–C": 69.61, "Molière": 91.68}, {"distance_Å": 1.3, "r²SCAN": 24.16, "LDA": 20.11, "PBE0": 24.34, "ωB97M-V": 24.8, "Hartree–Fock": 33.59, "MP2": 19.55, "CCSD(T)": 24.06, "ZBL": 61.74, "Kr–C": 45.83, "Molière": 59.08}, {"distance_Å": 1.4, "r²SCAN": 12.61, "LDA": 8.701, "PBE0": 12.82, "ωB97M-V": 13.27, "Hartree–Fock": 21.37, "MP2": 7.828, "CCSD(T)": 12.4, "ZBL": 43.2, "Kr–C": 30.41, "Molière": 38.3}, {"distance_Å": 1.5, "r²SCAN": 5.642, "LDA": 2.148, "PBE0": 5.962, "ωB97M-V": 6.486, "Hartree–Fock": 14.16, "MP2": 0.929, "CCSD(T)": 5.611, "ZBL": 30.67, "Kr–C": 20.3, "Molière": 24.96}, {"distance_Å": 1.6, "r²SCAN": 1.52, "LDA": -1.815, "PBE0": 1.927, "ωB97M-V": 2.492, "Hartree–Fock": 9.662, "MP2": -2.829, "CCSD(T)": 1.687, "ZBL": 22.08, "Kr–C": 13.62, "Molière": 16.33}, {"distance_Å": 1.8, "r²SCAN": -1.85, "LDA": -5.056, "PBE0": -1.445, "ωB97M-V": -0.86, "Hartree–Fock": 5.359, "MP2": -3.174, "CCSD(T)": -1.714, "ZBL": 11.85, "Kr–C": 6.213, "Molière": 7.077}, {"distance_Å": 2.0, "r²SCAN": -2.492, "LDA": -5.655, "PBE0": -2.133, "ωB97M-V": -1.489, "Hartree–Fock": 3.328, "MP2": -0.483, "CCSD(T)": -1.978, "ZBL": 6.615, "Kr–C": 2.871, "Molière": 3.105}], "closest_approach": {"about": "The turning point of a head-on collision with that energy in the centre-of-mass frame, by interpolating each method's energies.", "values": [{"energy_eV": 1, "distance_Å": {"r²SCAN": 1.619, "LDA": 1.524, "PBE0": 1.635, "ωB97M-V": 1.658, "MP2": 1.499, "CCSD(T)": 1.624, "ZBL": 2.719, "Kr–C": 2.278, "Molière": 2.279}, "formulas'_errors_in_%_of_r²SCAN's_distance": {"ZBL": 67.9, "Kr–C": 40.7, "Molière": 40.8}, "of_the_methods_but_Hartree–Fock": {"spread_in_%_of_r²SCAN's_distance": 9.9, "against_ZBL": "all stop the atoms closer together"}}, {"energy_eV": 3, "distance_Å": {"r²SCAN": 1.556, "LDA": 1.484, "PBE0": 1.567, "ωB97M-V": 1.583, "MP2": 1.463, "CCSD(T)": 1.56, "ZBL": 2.289, "Kr–C": 1.989, "Molière": 2.008}, "formulas'_errors_in_%_of_r²SCAN's_distance": {"ZBL": 47.1, "Kr–C": 27.8, "Molière": 29.0}, "of_the_methods_but_Hartree–Fock": {"spread_in_%_of_r²SCAN's_distance": 7.7, "against_ZBL": "all stop the atoms closer together"}}, {"energy_eV": 10, "distance_Å": {"r²SCAN": 1.432, "LDA": 1.385, "PBE0": 1.435, "ωB97M-V": 1.442, "Hartree–Fock": 1.59, "MP2": 1.377, "CCSD(T)": 1.43, "ZBL": 1.857, "Kr–C": 1.678, "Molière": 1.717}, "formulas'_errors_in_%_of_r²SCAN's_distance": {"ZBL": 29.7, "Kr–C": 17.2, "Molière": 19.9}, "of_the_methods_but_Hartree–Fock": {"spread_in_%_of_r²SCAN's_distance": 4.5, "against_ZBL": "all stop the atoms closer together"}}, {"energy_eV": 30, "distance_Å": {"r²SCAN": 1.264, "LDA": 1.242, "PBE0": 1.265, "ωB97M-V": 1.267, "Hartree–Fock": 1.325, "MP2": 1.24, "CCSD(T)": 1.263, "ZBL": 1.507, "Kr–C": 1.403, "Molière": 1.457}, "formulas'_errors_in_%_of_r²SCAN's_distance": {"ZBL": 19.2, "Kr–C": 11.0, "Molière": 15.3}, "of_the_methods_but_Hartree–Fock": {"spread_in_%_of_r²SCAN's_distance": 2.2, "against_ZBL": "all stop the atoms closer together"}}, {"energy_eV": 100, "distance_Å": {"r²SCAN": 1.043, "LDA": 1.034, "PBE0": 1.043, "ωB97M-V": 1.044, "Hartree–Fock": 1.062, "MP2": 1.034, "CCSD(T)": 1.043, "ZBL": 1.172, "Kr–C": 1.115, "Molière": 1.18}, "formulas'_errors_in_%_of_r²SCAN's_distance": {"ZBL": 12.3, "Kr–C": 6.9, "Molière": 13.2}, "of_the_methods_but_Hartree–Fock": {"spread_in_%_of_r²SCAN's_distance": 1.0, "against_ZBL": "all stop the atoms closer together"}}, {"energy_eV": 300, "distance_Å": {"r²SCAN": 0.836, "LDA": 0.833, "PBE0": 0.836, "ωB97M-V": 0.837, "Hartree–Fock": 0.842, "MP2": 0.833, "CCSD(T)": 0.836, "ZBL": 0.906, "Kr–C": 0.871, "Molière": 0.938}, "formulas'_errors_in_%_of_r²SCAN's_distance": {"ZBL": 8.4, "Kr–C": 4.1, "Molière": 12.3}, "of_the_methods_but_Hartree–Fock": {"spread_in_%_of_r²SCAN's_distance": 0.5, "against_ZBL": "all stop the atoms closer together"}}, {"energy_eV": 1000, "distance_Å": {"r²SCAN": 0.621, "LDA": 0.62, "PBE0": 0.621, "ωB97M-V": 0.621, "Hartree–Fock": 0.622, "MP2": 0.62, "CCSD(T)": 0.621, "ZBL": 0.655, "Kr–C": 0.633, "Molière": 0.689}, "formulas'_errors_in_%_of_r²SCAN's_distance": {"ZBL": 5.5, "Kr–C": 1.9, "Molière": 11.0}, "of_the_methods_but_Hartree–Fock": {"spread_in_%_of_r²SCAN's_distance": 0.2, "against_ZBL": "all stop the atoms closer together"}}, {"energy_eV": 3000, "distance_Å": {"r²SCAN": 0.445, "LDA": 0.4444, "PBE0": 0.4449, "ωB97M-V": 0.445, "Hartree–Fock": 0.4452, "MP2": 0.4447, "CCSD(T)": 0.4449, "ZBL": 0.4647, "Kr–C": 0.4511, "Molière": 0.4842}, "formulas'_errors_in_%_of_r²SCAN's_distance": {"ZBL": 4.4, "Kr–C": 1.4, "Molière": 8.8}, "of_the_methods_but_Hartree–Fock": {"spread_in_%_of_r²SCAN's_distance": 0.1, "against_ZBL": "all stop the atoms closer together"}}]}, "momentum_transfer_cross_section": {"about": "The classical scattering integral of 1 − cos θ over the impact area, at that energy in the centre-of-mass frame, by our own quadrature. A calculated curve counts only where it's positive, so the pair's attraction is left out. The nuclear stopping is the energy that the moving atom loses to one at rest, integrated over the impact area, and so is that area times half its loss in a head-on collision. It's for the elements' mean masses, and leaves out electronic stopping.", "values": [{"energy_eV": 100, "area_Å²": {"r²SCAN": 3.9, "LDA": 3.82, "PBE0": 3.9, "ωB97M-V": 3.9, "MP2": 3.83, "CCSD(T)": 3.89, "ZBL": 5.01, "Kr–C": 4.5, "Molière": 4.97}, "formulas'_errors_in_%_of_r²SCAN's_area": {"ZBL": 28.7, "Kr–C": 15.5, "Molière": 27.6}, "nuclear_stopping": {"Ti on W": {"energy_in_the_laboratory_eV": 126, "eV_Å²": {"r²SCAN": 161.0, "ZBL": 207.0}}, "W on Ti": {"energy_in_the_laboratory_eV": 484, "eV_Å²": {"r²SCAN": 618.0, "ZBL": 796.0}}}}, {"energy_eV": 300, "area_Å²": {"r²SCAN": 2.57, "LDA": 2.55, "PBE0": 2.57, "ωB97M-V": 2.57, "MP2": 2.55, "CCSD(T)": 2.57, "ZBL": 3.07, "Kr–C": 2.82, "Molière": 3.24}, "formulas'_errors_in_%_of_r²SCAN's_area": {"ZBL": 19.5, "Kr–C": 9.9, "Molière": 26.1}, "nuclear_stopping": {"Ti on W": {"energy_in_the_laboratory_eV": 378, "eV_Å²": {"r²SCAN": 318.0, "ZBL": 380.0}}, "W on Ti": {"energy_in_the_laboratory_eV": 1452, "eV_Å²": {"r²SCAN": 1220.0, "ZBL": 1460.0}}}}, {"energy_eV": 1000, "area_Å²": {"r²SCAN": 1.48, "LDA": 1.47, "PBE0": 1.48, "ωB97M-V": 1.48, "MP2": 1.48, "CCSD(T)": 1.48, "ZBL": 1.66, "Kr–C": 1.55, "Molière": 1.83}, "formulas'_errors_in_%_of_r²SCAN's_area": {"ZBL": 12.4, "Kr–C": 4.7, "Molière": 23.9}, "nuclear_stopping": {"Ti on W": {"energy_in_the_laboratory_eV": 1260, "eV_Å²": {"r²SCAN": 612.0, "ZBL": 688.0}}, "W on Ti": {"energy_in_the_laboratory_eV": 4841, "eV_Å²": {"r²SCAN": 2350.0, "ZBL": 2640.0}}}}, {"energy_eV": 3000, "area_Å²": {"r²SCAN": 0.795, "LDA": 0.793, "PBE0": 0.795, "ωB97M-V": 0.795, "MP2": 0.794, "CCSD(T)": 0.795, "ZBL": 0.873, "Kr–C": 0.82, "Molière": 0.964}, "formulas'_errors_in_%_of_r²SCAN's_area": {"ZBL": 9.7, "Kr–C": 3.0, "Molière": 21.2}, "nuclear_stopping": {"Ti on W": {"energy_in_the_laboratory_eV": 3781, "eV_Å²": {"r²SCAN": 986.0, "ZBL": 1080.0}}, "W on Ti": {"energy_in_the_laboratory_eV": 14522, "eV_Å²": {"r²SCAN": 3790.0, "ZBL": 4160.0}}}}]}, "electronic_states": {"about": "In r²SCAN. The screening is the energy as a share of the bare nuclei's repulsion. The spin is the excess of electrons with one spin over those with the other, or 2S. Where S² is well over S(S + 1), the determinant mixes several spin states, and its spin needn't be the true ground state's. Other methods' spins are given where their lowest configuration's differs. A dipole is positive if the second atom's end is. The next configuration's energy is over the lowest's, and is given only where one that was run lies within 1 eV. It has to differ in its numbers of σ, π, δ or φ electrons, or of doubly filled orbitals.", "values": [{"distance_Å": 0.3, "screening": 0.117, "electrons": "35 σ, 41 π, 16 δ, 4 φ", "spin": 2, "S²": 2.02, "highest_filled_level_eV": -4.28, "dipole_D": 0.15, "next_configuration_eV": 0.82, "starts_tried": 14}, {"distance_Å": 0.35, "screening": 0.0909, "electrons": "36 σ, 40 π, 16 δ, 4 φ", "spin": 0, "S²": 0.0, "highest_filled_level_eV": -4.89, "dipole_D": 3.46, "next_configuration_eV": 0.42, "starts_tried": 11}, {"distance_Å": 0.4, "screening": 0.0709, "electrons": "36 σ, 40 π, 16 δ, 4 φ", "spin": 0, "S²": 0.0, "highest_filled_level_eV": -4.88, "dipole_D": 1.84, "starts_tried": 11}, {"distance_Å": 0.45, "screening": 0.0556, "electrons": "36 σ, 40 π, 16 δ, 4 φ", "spin": 0, "S²": 0.0, "highest_filled_level_eV": -4.76, "dipole_D": -0.64, "starts_tried": 11}, {"distance_Å": 0.5, "screening": 0.0442, "electrons": "36 σ, 40 π, 16 δ, 4 φ", "spin": 0, "S²": 0.0, "highest_filled_level_eV": -4.47, "dipole_D": -2.64, "starts_tried": 5}, {"distance_Å": 0.6, "screening": 0.0289, "electrons": "36 σ, 40 π, 16 δ, 4 φ", "spin": 0, "S²": 0.0, "highest_filled_level_eV": -4.21, "dipole_D": -3.17, "starts_tried": 5}, {"distance_Å": 0.7, "screening": 0.0191, "electrons": "36 σ, 40 π, 16 δ, 4 φ", "spin": 0, "S²": 0.0, "highest_filled_level_eV": -4.52, "dipole_D": -1.65, "starts_tried": 5}, {"distance_Å": 0.8, "screening": 0.0125, "electrons": "36 σ, 40 π, 16 δ, 4 φ", "spin": 0, "S²": 0.0, "highest_filled_level_eV": -5.33, "dipole_D": -0.45, "starts_tried": 5}, {"distance_Å": 0.9, "screening": 0.00814, "electrons": "36 σ, 40 π, 16 δ, 4 φ", "spin": 0, "S²": 0.0, "highest_filled_level_eV": -5.67, "dipole_D": 0.19, "starts_tried": 5}, {"distance_Å": 1.0, "screening": 0.00534, "electrons": "36 σ, 40 π, 16 δ, 4 φ", "spin": 0, "S²": 0.0, "highest_filled_level_eV": -5.23, "dipole_D": 0.36, "starts_tried": 6}, {"distance_Å": 1.1, "screening": 0.00348, "electrons": "36 σ, 40 π, 16 δ, 4 φ", "spin": 0, "S²": 0.0, "highest_filled_level_eV": -4.96, "dipole_D": 0.2, "starts_tried": 10}, {"distance_Å": 1.2, "screening": 0.00221, "electrons": "36 σ, 40 π, 16 δ, 4 φ", "spin": 0, "S²": 0.0, "highest_filled_level_eV": -3.92, "dipole_D": -0.1, "starts_tried": 27}, {"distance_Å": 1.3, "screening": 0.00134, "electrons": "36 σ, 40 π, 16 δ, 4 φ", "spin": 0, "S²": 0.0, "highest_filled_level_eV": -3.23, "dipole_D": -0.44, "spin_in_other_methods": {"Hartree–Fock": 2}, "starts_tried": 27}, {"distance_Å": 1.4, "screening": 0.000753, "electrons": "36 σ, 40 π, 16 δ, 4 φ", "spin": 0, "S²": 0.0, "highest_filled_level_eV": -2.8, "dipole_D": -0.76, "spin_in_other_methods": {"Hartree–Fock": 2}, "next_configuration_eV": 0.36, "starts_tried": 30}, {"distance_Å": 1.5, "screening": 0.000361, "electrons": "37 σ, 40 π, 15 δ, 4 φ", "spin": 2, "S²": 2.01, "highest_filled_level_eV": -3.5, "dipole_D": -3.51, "spin_in_other_methods": {"LDA": 0, "MP2": 0, "CCSD(T)": 0}, "next_configuration_eV": 0.3, "starts_tried": 33}, {"distance_Å": 1.6, "screening": 0.000104, "electrons": "37 σ, 40 π, 15 δ, 4 φ", "spin": 2, "S²": 2.01, "highest_filled_level_eV": -3.53, "dipole_D": -3.38, "spin_in_other_methods": {"MP2": 0}, "next_configuration_eV": 0.75, "starts_tried": 30}, {"distance_Å": 1.8, "screening": -0.000142, "electrons": "38 σ, 40 π, 14 δ, 4 φ", "spin": 0, "S²": 1.13, "highest_filled_level_eV": -3.86, "dipole_D": -2.51, "spin_in_other_methods": {"LDA": 2, "PBE0": 2, "ωB97M-V": 2, "Hartree–Fock": 2, "MP2": 2, "CCSD(T)": 2}, "next_configuration_eV": 0.34, "starts_tried": 29}, {"distance_Å": 2.0, "screening": -0.000213, "electrons": "38 σ, 40 π, 14 δ, 4 φ", "spin": 2, "S²": 2.2, "highest_filled_level_eV": -3.72, "dipole_D": -2.61, "spin_in_other_methods": {"MP2": 0, "CCSD(T)": 0}, "next_configuration_eV": 0.46, "starts_tried": 35}]}, "convergence_with_the_basis": [{"distance_Å": 0.45, "r²SCAN_eV": {"double_zeta": 2928.9, "triple_zeta": 2897.4, "quadruple_zeta": 2894.4}, "triple_over_quadruple_in_%": 0.1}, {"distance_Å": 0.8, "r²SCAN_eV": {"double_zeta": 375.0, "triple_zeta": 365.5, "quadruple_zeta": 364.0}, "triple_over_quadruple_in_%": 0.4}, {"distance_Å": 1.3, "r²SCAN_eV": {"double_zeta": 24.7, "triple_zeta": 24.16, "quadruple_zeta": 23.91}, "triple_over_quadruple_in_%": 1.0}, {"distance_Å": 1.6, "r²SCAN_eV": {"double_zeta": 1.623, "triple_zeta": 1.52, "quadruple_zeta": 1.476}, "triple_over_quadruple_in_%": 2.9}], "against_VASP": {"about": "How close VASP's PAW files can come. These are other runs than those above: r²SCAN without spin and with Fermi smearing of 0.3 eV, for the pair and its atoms, so that both codes treat spin and occupations alike. The values are free energies. VASP had its PBE-made files, a cubic box of 11 Å and the stated cutoff. Its error is against PySCF with all electrons, and includes those of its frozen cores, its overlapping spheres, its cutoff and its box, and that of PySCF's basis. The box's reached 3.5% in tests with Cs, at 3 eV. VASP's error is given as a percentage only where the all-electron repulsion is over 3 eV. A null is a run that didn't converge or finish, as VASP's may not where its spheres overlap far.", "values": [{"distance_Å": 1.0, "all_electrons_eV": 121.5, "VASP_eV": {"Ti and W at 400 eV": 35.77, "Ti_pv and W_sv at 400 eV": 154.6, "Ti_sv_GW and W_sv_GW at 900 eV": 132.5}, "error_in_%": {"Ti and W at 400 eV": -70.6, "Ti_pv and W_sv at 400 eV": 27.2, "Ti_sv_GW and W_sv_GW at 900 eV": 9.0}}, {"distance_Å": 1.1, "all_electrons_eV": 70.56, "VASP_eV": {"Ti and W at 400 eV": 20.4, "Ti_pv and W_sv at 400 eV": 90.33, "Ti_sv_GW and W_sv_GW at 900 eV": 78.03}, "error_in_%": {"Ti and W at 400 eV": -71.1, "Ti_pv and W_sv at 400 eV": 28.0, "Ti_sv_GW and W_sv_GW at 900 eV": 10.6}}, {"distance_Å": 1.2, "all_electrons_eV": 39.61, "VASP_eV": {"Ti and W at 400 eV": 9.821, "Ti_pv and W_sv at 400 eV": 50.91, "Ti_sv_GW and W_sv_GW at 900 eV": 43.72}, "error_in_%": {"Ti and W at 400 eV": -75.2, "Ti_pv and W_sv at 400 eV": 28.5, "Ti_sv_GW and W_sv_GW at 900 eV": 10.4}}, {"distance_Å": 1.3, "all_electrons_eV": 20.48, "VASP_eV": {"Ti and W at 400 eV": 2.821, "Ti_pv and W_sv at 400 eV": 27.11, "Ti_sv_GW and W_sv_GW at 900 eV": 22.44}, "error_in_%": {"Ti and W at 400 eV": -86.2, "Ti_pv and W_sv at 400 eV": 32.4, "Ti_sv_GW and W_sv_GW at 900 eV": 9.6}}, {"distance_Å": 1.4, "all_electrons_eV": 8.756, "VASP_eV": {"Ti and W at 400 eV": -1.603, "Ti_pv and W_sv at 400 eV": 12.86, "Ti_sv_GW and W_sv_GW at 900 eV": 9.637}, "error_in_%": {"Ti and W at 400 eV": -118.3, "Ti_pv and W_sv at 400 eV": 46.8, "Ti_sv_GW and W_sv_GW at 900 eV": 10.1}}, {"distance_Å": 1.5, "all_electrons_eV": 1.78, "VASP_eV": {"Ti and W at 400 eV": -4.251, "Ti_pv and W_sv at 400 eV": 4.427, "Ti_sv_GW and W_sv_GW at 900 eV": 2.195}}, {"distance_Å": 1.6, "all_electrons_eV": -2.207, "VASP_eV": {"Ti and W at 400 eV": -5.723, "Ti_pv and W_sv at 400 eV": -0.466, "Ti_sv_GW and W_sv_GW at 900 eV": -2.0}}, {"distance_Å": 1.8, "all_electrons_eV": -5.55, "VASP_eV": {"Ti and W at 400 eV": -6.809, "Ti_pv and W_sv at 400 eV": -4.846, "Ti_sv_GW and W_sv_GW at 900 eV": -5.507}}, {"distance_Å": 2.0, "all_electrons_eV": -6.148, "VASP_eV": {"Ti and W at 400 eV": -6.65, "Ti_pv and W_sv at 400 eV": -5.914, "Ti_sv_GW and W_sv_GW at 900 eV": -6.143}}, {"distance_Å": 2.2, "all_electrons_eV": -5.597, "VASP_eV": {"Ti and W at 400 eV": -5.795, "Ti_pv and W_sv at 400 eV": -5.5, "Ti_sv_GW and W_sv_GW at 900 eV": -5.589}}]}, "notes_on_the_results": {"doubts": ["At 1.6, 1.8, 2 Å a coupled-cluster amplitude is over 0.25, so one determinant describes the pair poorly, and MP2 and CCSD(T) are less sure there.", "At 1.2, 1.3, 1.4, 1.5, 1.6 Å MP2 is over 1.5 eV and over 10% from CCSD(T), so its second order isn't enough there."]}, "run_times": ["a free atom's levels in PySCF, in r²SCAN and then Hartree–Fock, to choose its frozen core, 2 runs (1 atoms): 5 to 18 s each on 16 vCPUs (AMD EPYC).", "all-electron runs of a free atom in PySCF: a search of its configurations in r²SCAN, and then LDA, PBE0, ωB97M-V, Hartree–Fock, MP2 and CCSD(T), 2 runs (1 atoms): 135 to 309 s each on 16 vCPUs (AMD EPYC).", "all-electron runs of the pair at each distance in PySCF: a search of its configurations in r²SCAN, and then LDA, PBE0, ωB97M-V, Hartree–Fock, MP2 and CCSD(T) (2 atoms): 14,471 s on 32 vCPUs (AMD EPYC).", "a search of the pair's configurations, in all-electron Hartree–Fock in PySCF (2 atoms): 4,616 s on 16 vCPUs (AMD EPYC).", "all-electron runs of a free atom in PySCF, from each high-spin filling of its s and d orbitals: r²SCAN, LDA, PBE0, ωB97M-V, Hartree–Fock, MP2 and CCSD(T), 2 runs (1 atoms): 83 to 292 s each on 16 vCPUs (Intel Xeon).", "all-electron r²SCAN single points without spin in PySCF, of the pair and its atoms (2 atoms): 247 s on 16 vCPUs (AMD EPYC)."]}